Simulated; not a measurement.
{"formula": "Cs2TlNpCl6", "space_group": "Pmmn", "property": "orbital make-up of the electronic states", "method": {"name": "r²SCAN+U (U = 1 eV on Np), with Löwdin's projections of the states", "program": "dft", "known_error": "We haven't tested it with a U on an f shell, and without a U another choice of orbitals often changes a share by 10 to 60% of itself, and typically moves a centre by 0.1 eV, or by 0.3 for an early metal's d and 0.7 for a metal's p."}, "notes": ["The DFT code projects the states on free atoms' orbitals, made orthogonal by Löwdin's method, and our own script averages over energy, so counts and shares are approximate.", "A shell's centre is the mean energy of the middle 80% of its filled states, over all its element's atoms, and its marks are the means around their 10% and 90% points. Its count includes its share of the bonds, so a formally empty shell has one too.", "Energies are from the valence-band top, and states are counted down to −12 eV, or −17 for Cs 5p, Tl 6s, Tl 6p, Np 6d and Cl 3p. A shell may have gaps between its marks, so its centre is a mean and needn't be a level. Weight in a distant band can pull a mark far out, and the centre too.", "The U lowers the filled states of the shell that it acts on and raises the empty ones, so these figures depend on its size.", "In reality the 5f states of Np are much changed by spin–orbit coupling and by correlation, which are left out, so their figures are only a rough guide.", "The shares of the highest filled and the lowest empty state are means over any states that are degenerate with them. Those within 0.3 eV can differ, since a flatter band nearby can outweigh that state.", "The rest of the states lies in shells that aren't named, such as most elements' outer s, or in no orbital, as between the atoms. Most metals' empty p shells aren't projected on, so their neighbours' counts and shares take in part of that weight.", "The empty d shell of Cs isn't projected on, so the other atoms' shares take in part of that weight.", "The d shell of Np is wide enough to take in part of the neighbours' states, so its weight in the filled states can be too high.", "These states are calculated without spin–orbit coupling, which would split Cs 5p and Tl 6p.", "The remaining notes are on the crystal's structure and ground state.", "The ground state's moments on neptunium are the spins alone, without the orbital moments that spin–orbit coupling brings. The real moments on neptunium, and their order, may be quite different, or they may vanish.", "With spin–orbit coupling a gap in r²SCAN+U is usually too narrow, so it needn't be nearer the real one than the gap without.", "r²SCAN+U can choose the wrong magnetic order, or give one to a crystal that really has none."], "caution": "The crystal's structure or ground state is in some doubt; see the notes after the results.", "values": {"filled_shells": {"Cs 5p": {"electrons_per_atom": 6.0, "centre_eV": -8.48, "lower_mark_eV": -8.5, "upper_mark_eV": -8.4}, "Tl 6s": {"electrons_per_atom": 1.9, "centre_eV": -4.36, "lower_mark_eV": -5.8, "upper_mark_eV": -1.8}, "Tl 6p": {"electrons_per_atom": 0.7, "centre_eV": null, "lower_mark_eV": null, "upper_mark_eV": -3.0}, "Np 6d": {"electrons_per_atom": 1.7, "centre_eV": null, "lower_mark_eV": null, "upper_mark_eV": -3.2}, "Np 5f": {"electrons_per_atom": 4.2, "centre_eV": -0.28, "lower_mark_eV": -2.1, "upper_mark_eV": 0.0}, "Cl 3p": {"electrons_per_atom": 5.5, "centre_eV": -3.16, "lower_mark_eV": -4.1, "upper_mark_eV": -2.5}}, "shares_within_0.3_eV_of_the_valence_band_top_percent": {"Np 5f": 91, "Cl 3p": 8, "the rest": 1}, "shares_within_0.3_eV_of_the_conduction_band_bottom_percent": {"Np 5f": 91, "Tl 6p": 3, "Cl 3p": 2, "Np 6d": 1, "the rest": 3}, "shares_of_the_highest_filled_state_percent": {"Np 5f": 86, "Cl 3p": 12, "Tl 6s": 1, "the rest": 1}, "shares_of_the_lowest_empty_state_percent": {"Np 5f": 86, "Tl 6p": 10, "Cl 3p": 1, "the rest": 3}, "other_spins_edge_below_the_valence_band_top_eV": 1.61, "other_spins_edge_above_the_conduction_band_bottom_eV": 0.4, "top_and_bottom_have_opposite_spins": false}, "structure": {"origin_choice": 2, "cell": {"a": 7.882, "b": 11.533, "c": 8.688}, "sites": [["Cs", "4e", 0.25, 0.0309, 0.1978], ["Tl", "2a", 0.25, 0.25, 0.7104], ["Np", "2b", 0.25, 0.75, 0.7855], ["Cl", "4e", 0.25, 0.512, 0.796], ["Cl", "4f", 0.0117, 0.25, 0.4193], ["Cl", "4f", 0.5072, 0.25, 0.9858]], "relaxed_in": "r²SCAN+U (U = 1 eV on Np)", "starting_structure": "a calculated one from the Alexandria database"}, "ground_state": {"method": "r²SCAN+U", "program": "dft", "energy_above_hull_meV_per_atom": 34, "magnetic_order": "ferromagnetic", "kind_of_order_is_decided_in_this_method": false}, "notes_on_the_results": {"notes": ["Part of Tl 6p lies far down, among the s bands, which pull its lower mark down to −15.3 eV, and can pull its centre too, which comes out at −6.04 eV, so neither is given as a value.", "Part of Np 6d lies far down, among the s bands, which pull its lower mark down to −15.4 eV, and can pull its centre too, which comes out at −5.74 eV, so neither is given as a value.", "The highest energy at which Cs 5p holds most of the states is −8.42 eV, and the next band begins 2.45 eV above that.", "The remaining notes are on the crystal's structure and ground state.", "The magnetic order is undecided, since the lowest states are too close to rank with confidence. The spins lie 7.9 Å or more apart and hardly couple, so they would be paramagnetic at all but the lowest temperatures.", "The electrons with a U may settle in several states, and this is the lowest that a search found in this cell."]}, "run_times": {"this_property": ["r²SCAN+U single point with density of states (20 atoms, 36 k-points, 245-point k-mesh for the density of states, spin-polarised): 2.3 min on 16 vCPUs (Intel Xeon)."]}}